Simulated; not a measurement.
{"material": "MoPt₂Si₃ on Ge(001)", "family": "metallic compounds on silicon and germanium", "design": {"semiconductor": "Ge", "face": "(001)", "contact": "MoPt2Si3"}, "name": "MoPt₂Si₃ on Ge(001)", "semiconductor": "Ge", "semiconductor_face": "(001)", "contact": "MoPt2Si3", "contact_structure": "relaxed from COD 1563776", "contact_space_group": "Pmc2_1", "spin": "none, so any magnetic order is left out", "terminating_element": null, "segregated_element": null, "method": "Periodic cells of alternating semiconductor and contact, each with two interfaces and its own orientation of the contact, which takes the strain. The learned potential PET-MAD chose each cell's endings and arrangement. Our DFT code then relaxed all but the semiconductor's middle in r²SCAN (PAW, 480 eV). A barrier joins r²SCAN's Fermi level to the bulk's HSE06 band edges through the electrostatic potential in that middle, with spin–orbit coupling in the valence edge. It and the interface energy are means of the cell's two interfaces. The interface energy is against the bulk semiconductor and the strained contact, whose strain energy is the learned potential's, at the chemical potentials given, which are in the middle of any range that is left free, and against the pure element for any added atoms. That with no reservoir has each cell at the potentials that favour it least, of those that the two crystals allow. A relaxation has settled once its forces are under 0.12 eV/Å and the next step promises under 0.03 eV, or once they are under 0.35 eV/Å and two steps have gained under 0.03 eV.", "check_against_measurements": {"summary": "This method failed its comparison with measurements on such contacts. Against published barriers of 12 compound contacts on Si and Ge, half of them sputtered nitrides and most with one reading, it was 0.30 eV off (root mean square). The difference between two contacts was 0.36 eV off, which is worse than the 0.26 eV of predicting none, and had the right sign in only 7 of 18 pairs that differ by 0.2 eV or more. Three of the nitrides, including the worst miss, had an amorphous layer at the interface, which the calculation lacks, but it fails without them too. SiGe and interface energies are unchecked. So these values are this method's, and aren't known to be a real contact's.", "properties": {}}, "known_limit": "In the comparison with measurements, six of the seven contacts on Ge whose electron barriers were calculated under 0.35 eV measure 0.49 to 0.60 eV. So a low calculated electron barrier on Ge, or a high one for holes, is probably not a real contact's.", "notes": ["every interface is clean and at 0 K; the search lets the outer 3 to 4 Å of each crystal mix, which for a reactive metal can take up most or all of the contact, as that may be only 11 Å thick", "the search is short and can miss the lowest arrangement, and the barriers have no image lowering or band bending", "the k-mesh is shifted to leave out the zone's centre, so states at a band's very edge aren't sampled; a negative barrier means that the Fermi level lies in the band, and its size is rough", "VASP supplied the band edges' small steps from the k-mesh to the true extrema, and the spin–orbit shift"], "caution": "Some of these results are doubtful; see the notes after them.", "electron_barrier_eV": 0.63, "hole_barrier_eV": 0.02, "hse06_band_gap_eV": 0.65, "interface_energy_J_per_m2": 0.7, "interface_energy_with_no_reservoir_J_per_m2": 2.27, "values_are": "means over the cells", "cells_without_a_result": 0, "barrier_standard_error_eV": 0.08, "barrier_standard_error_is": "from the 0.14 eV by which such a contact's cells usually scatter", "chemical_potentials_against_the_elements_eV": {"Ge": 0.0, "Mo": -1.29, "Pt": -0.65, "Si": -0.43}, "cells": [{"contact_face": "(010)", "contact_strains_percent": [3.0, -2.1], "area_angstrom2": 96.6, "formula": "Ge102Mo10Pt43Si50", "electron_barrier_eV": 0.73, "hole_barrier_eV": -0.08, "interface_energy_J_per_m2": 0.72, "k_mesh": [4, 4, 1], "largest_force_eV_per_angstrom": 0.087, "relaxation_settled": true, "thickest_mixed_layer_angstrom": 1.2, "contact_atoms": 103, "contact_atoms_over_3.6_angstrom_from_the_semiconductors": 72, "structure_from_the_learned_potential": {"lattice_angstrom": [[4.013, 8.027, 0.0], [-8.027, 8.027, 0.0], [1.149, -0.891, 40.408]], "species": ["Pt", "Pt", "Pt", "Pt", "Pt", "Pt", "Pt", "Pt", "Pt", "Pt", "Si", "Si", "Si", "Si", "Si", "Si", "Si", "Si", "Ge", "Pt", "Pt", "Pt", "Si", "Pt", "Si", "Pt", "Pt", "Ge", "Ge", "Ge", "Ge", "Ge", "Ge", "Ge", "Ge", "Ge", "Ge", "Ge", "Ge", "Ge", "Ge", "Ge", "Ge", "Ge", "Ge", "Ge", "Ge", "Ge", "Ge", "Ge", "Ge", "Ge", "Ge", "Ge", "Ge", "Ge", "Ge", "Ge", "Ge", "Ge", "Ge", "Ge", "Ge", "Ge", "Ge", "Ge", "Ge", "Ge", "Ge", "Ge", "Ge", "Ge", "Ge", "Ge", "Ge", "Ge", "Ge", "Ge", "Ge", "Ge", "Ge", "Ge", "Ge", "Ge", "Ge", "Ge", "Ge", "Ge", "Ge", "Ge", "Ge", "Ge", "Ge", "Ge", "Ge", "Ge", "Ge", "Ge", "Ge", "Ge", "Ge", "Ge", "Ge", "Ge", "Ge", "Ge", "Ge", "Ge", "Ge", "Ge", "Ge", "Ge", "Ge", "Ge", "Ge", "Ge", "Ge", "Ge", "Ge", "Ge", "Ge", "Ge", "Ge", "Ge", "Ge", "Ge", "Ge", "Pt", "Pt", "Ge", "Pt", "Pt", "Pt", "Si", "Pt", "Pt", "Si", "Si", "Si", "Si", "Si", "Si", "Si", "Si", "Si", "Pt", "Pt", "Pt", "Pt", "Pt", "Pt", "Pt", "Pt", "Pt", "Pt", "Si", "Si", "Si", "Si", "Si", "Si", "Si", "Si", "Si", "Si", "Pt", "Pt", "Pt", "Pt", "Pt", "Mo", "Mo", "Mo", "Mo", "Mo", "Si", "Si", "Si", "Si", "Si", "Si", "Si", "Si", "Si", "Si", "Mo", "Mo", "Mo", "Mo", "Mo", "Pt", "Pt", "Pt", "Pt", "Pt", "Si", "Si", "Si", "Si", "Si", "Si", "Si", "Si", "Si", "Si"], "cartesian_positions_angstrom": [[-0.699, 2.806, -16.161], [-3.18, 7.58, -16.086], [0.08, 9.148, -16.058], [-2.394, 13.967, -16.045], [-5.58, 12.378, -15.92], [-7.624, 8.375, -15.516], [-2.022, 5.147, -15.572], [-4.27, 10.036, -15.508], [-1.085, 11.598, -15.459], [1.262, 6.723, -15.459], [0.28, 4.501, -14.742], [-1.96, 9.303, -14.724], [1.442, 10.675, -14.712], [-4.476, 14.223, -14.603], [-5.085, 7.438, -14.589], [-2.776, 6.6, -13.784], [0.741, 8.231, -13.72], [-1.816, 13.224, -13.65], [-5.01, 11.614, -13.454], [-5.956, 9.191, -13.337], [-2.597, 11.016, -13.103], [-3.377, 4.334, -13.063], [3.954, 8.154, -12.985], [-1.365, 8.201, -12.675], [-0.767, 4.268, -12.643], [2.179, 9.765, -12.551], [-3.883, 13.813, -12.264], [-4.06, 7.931, -12.098], [0.612, 2.471, -11.755], [-0.273, 10.285, -11.641], [-0.231, 6.268, -11.396], [-4.043, 5.718, -11.071], [-3.757, 10.116, -11.068], [2.158, 6.029, -10.444], [-2.32, 13.923, -10.189], [1.937, 9.994, -10.032], [-5.932, 10.16, -9.828], [-2.011, 6.027, -9.747], [-1.791, 10.055, -9.648], [2.039, 7.92, -8.727], [-6.058, 7.949, -8.677], [2.006, 4.218, -8.602], [-1.983, 3.938, -8.515], [-2.046, 12.15, -8.449], [-1.971, 8.004, -8.342], [4.0, 8.023, -7.199], [0.033, 4.011, -7.119], [-4.086, 8.03, -7.112], [0.114, 7.979, -7.099], [-4.004, 4.037, -7.089], [-4.068, 12.089, -7.084], [0.012, 1.986, -5.714], [0.009, 5.995, -5.666], [0.013, 10.022, -5.694], [-4.011, 6.035, -5.666], [-4.041, 10.052, -5.69], [-4.017, 14.09, -5.684], [-6.02, 6.02, -4.257], [-6.02, 10.033, -4.257], [2.007, 6.02, -4.257], [-2.007, 2.007, -4.257], [-2.007, 6.02, -4.257], [-2.007, 10.033, -4.257], [-6.02, 8.027, -2.838], [-6.02, 12.04, -2.838], [2.007, 8.027, -2.838], [-2.007, 4.013, -2.838], [-2.007, 8.027, -2.838], [-2.007, 12.04, -2.838], [-4.013, 4.013, -1.419], [-4.013, 8.027, -1.419], [-4.013, 12.04, -1.419], [-8.027, 8.027, -1.419], [0.0, 4.013, -1.419], [0.0, 8.027, -1.419], [-4.013, 6.02, 0.0], [-4.013, 10.033, 0.0], [-4.013, 14.047, 0.0], [0.0, 2.007, 0.0], [0.0, 6.02, 0.0], [0.0, 10.033, 0.0], [-2.007, 2.007, 1.419], [-2.007, 6.02, 1.419], [-2.007, 10.033, 1.419], [-6.02, 6.02, 1.419], [-6.02, 10.033, 1.419], [2.007, 6.02, 1.419], [-2.007, 4.013, 2.838], [-2.007, 8.027, 2.838], [-2.007, 12.04, 2.838], [-6.02, 8.027, 2.838], [-6.02, 12.04, 2.838], [2.007, 8.027, 2.838], [-8.027, 8.027, 4.257], [0.0, 4.013, 4.257], [0.0, 8.027, 4.257], [-4.013, 4.013, 4.257], [-4.013, 8.027, 4.257], [-4.013, 12.04, 4.257], [0.007, 2.0, 5.728], [0.055, 6.034, 5.662], [-0.033, 10.011, 5.709], [-3.997, 6.021, 5.645], [-4.008, 10.035, 5.709], [-4.093, 14.056, 5.667], [-2.049, 13.98, 6.964], [-1.948, 6.057, 7.018], [1.974, 9.97, 7.142], [-5.99, 10.062, 7.188], [-2.029, 9.972, 7.193], [1.975, 6.114, 7.217], [-1.976, 4.04, 8.364], [-6.018, 7.892, 8.41], [-1.922, 12.068, 8.495], [-5.936, 12.14, 8.647], [-2.084, 7.92, 8.617], [1.84, 8.086, 8.807], [-3.898, 4.599, 9.778], [-4.138, 7.18, 9.825], [-0.041, 4.021, 9.842], [-3.932, 15.875, 9.95], [-3.826, 12.119, 10.052], [-0.346, 8.454, 10.311], [0.363, 1.969, 11.099], [-3.81, 9.962, 11.211], [-1.049, 5.102, 11.839], [1.944, 7.088, 11.918], [-3.259, 3.925, 12.071], [-1.439, 9.957, 12.133], [-3.148, 14.813, 12.151], [-4.783, 7.845, 12.188], [-3.086, 12.331, 12.524], [-0.465, 7.332, 12.664], [-4.91, 5.498, 12.749], [-5.819, 10.619, 12.734], [-1.252, 1.34, 12.913], [-5.384, 12.948, 13.25], [-2.691, 8.146, 13.283], [-0.004, 3.483, 13.354], [0.531, 9.984, 13.444], [3.724, 7.587, 14.251], [-2.087, 10.79, 14.295], [-5.227, 8.901, 14.321], [0.408, 5.886, 14.327], [-2.972, 4.498, 14.402], [1.2, 8.323, 15.106], [-1.294, 13.095, 15.113], [-4.399, 11.504, 15.128], [-1.952, 6.694, 15.128], [0.478, 1.904, 15.17], [2.474, 5.936, 15.626], [-3.194, 9.087, 15.65], [-0.824, 4.267, 15.681], [-0.04, 10.713, 15.748], [-6.445, 7.485, 15.793], [-3.237, 13.126, 16.581], [-1.573, 1.88, 16.555], [-4.035, 6.69, 16.506], [1.659, 3.471, 16.591], [-0.768, 8.301, 16.583], [-3.972, 10.656, 17.454], [1.642, 7.451, 17.43], [-0.815, 12.28, 17.473], [-7.184, 9.058, 17.489], [-1.574, 5.842, 17.454], [-4.043, 14.758, 18.107], [-2.419, 3.521, 18.066], [-4.797, 8.339, 18.081], [0.814, 5.129, 18.053], [-1.62, 9.938, 18.092], [-2.83, 12.341, 19.071], [2.799, 9.133, 19.036], [-3.627, 5.915, 19.031], [-6.016, 10.733, 19.058], [-0.4, 7.518, 19.051], [-5.221, 13.121, 19.436], [0.402, 9.914, 19.417], [-6.018, 6.719, 19.423], [-0.398, 3.503, 19.391], [-2.8, 8.306, 19.438], [-3.995, 10.719, 20.643], [1.604, 7.494, 20.62], [-0.806, 12.323, 20.62], [-7.222, 9.115, 20.633], [-1.614, 5.904, 20.625], [-1.601, 9.932, 21.008], [-4.018, 14.734, 21.001], [-2.422, 3.5, 20.969], [-4.817, 8.332, 21.0], [0.788, 5.106, 20.983], [-2.815, 12.347, 21.99], [2.789, 9.12, 21.947], [-3.644, 5.924, 21.951], [-6.008, 10.75, 21.96], [-0.416, 7.516, 21.978], [-5.176, 13.041, 22.608], [0.442, 9.846, 22.599], [-5.992, 6.661, 22.61], [-0.374, 3.426, 22.538], [-2.79, 8.272, 22.602], [-1.963, 10.72, 23.511], [3.627, 7.489, 23.481], [-2.85, 4.246, 23.419], [-5.225, 9.12, 23.542], [0.399, 5.844, 23.476]]}, "structure_relaxed_in_r2scan": {"lattice_angstrom": [[4.013, 8.027, 0.0], [-8.027, 8.027, 0.0], [1.113, -0.93, 40.347]], "species": ["Pt", "Pt", "Pt", "Pt", "Pt", "Pt", "Pt", "Pt", "Pt", "Pt", "Si", "Si", "Si", "Si", "Si", "Si", "Si", "Si", "Ge", "Pt", "Pt", "Pt", "Si", "Pt", "Si", "Pt", "Pt", "Ge", "Ge", "Ge", "Ge", "Ge", "Ge", "Ge", "Ge", "Ge", "Ge", "Ge", "Ge", "Ge", "Ge", "Ge", "Ge", "Ge", "Ge", "Ge", "Ge", "Ge", "Ge", "Ge", "Ge", "Ge", "Ge", "Ge", "Ge", "Ge", "Ge", "Ge", "Ge", "Ge", "Ge", "Ge", "Ge", "Ge", "Ge", "Ge", "Ge", "Ge", "Ge", "Ge", "Ge", "Ge", "Ge", "Ge", "Ge", "Ge", "Ge", "Ge", "Ge", "Ge", "Ge", "Ge", "Ge", "Ge", "Ge", "Ge", "Ge", "Ge", "Ge", "Ge", "Ge", "Ge", "Ge", "Ge", "Ge", "Ge", "Ge", "Ge", "Ge", "Ge", "Ge", "Ge", "Ge", "Ge", "Ge", "Ge", "Ge", "Ge", "Ge", "Ge", "Ge", "Ge", "Ge", "Ge", "Ge", "Ge", "Ge", "Ge", "Ge", "Ge", "Ge", "Ge", "Ge", "Ge", "Ge", "Ge", "Ge", "Pt", "Pt", "Ge", "Pt", "Pt", "Pt", "Si", "Pt", "Pt", "Si", "Si", "Si", "Si", "Si", "Si", "Si", "Si", "Si", "Pt", "Pt", "Pt", "Pt", "Pt", "Pt", "Pt", "Pt", "Pt", "Pt", "Si", "Si", "Si", "Si", "Si", "Si", "Si", "Si", "Si", "Si", "Pt", "Pt", "Pt", "Pt", "Pt", "Mo", "Mo", "Mo", "Mo", "Mo", "Si", "Si", "Si", "Si", "Si", "Si", "Si", "Si", "Si", "Si", "Mo", "Mo", "Mo", "Mo", "Mo", "Pt", "Pt", "Pt", "Pt", "Pt", "Si", "Si", "Si", "Si", "Si", "Si", "Si", "Si", "Si", "Si"], "cartesian_positions_angstrom": [[-0.679, 2.842, -16.106], [-3.075, 7.654, -16.089], [0.137, 9.21, -16.034], [-2.289, 14.019, -15.944], [-5.562, 12.429, -15.949], [-7.609, 8.393, -15.508], [-1.973, 5.202, -15.565], [-4.329, 10.038, -15.487], [-1.107, 11.59, -15.451], [1.235, 6.755, -15.427], [0.306, 4.54, -14.704], [-1.901, 9.283, -14.723], [1.486, 10.688, -14.644], [-4.456, 14.235, -14.589], [-5.046, 7.638, -14.695], [-2.803, 6.638, -13.775], [0.72, 8.206, -13.663], [-1.867, 13.11, -13.599], [-5.032, 11.635, -13.461], [-6.036, 9.258, -13.318], [-2.656, 10.909, -13.121], [-3.42, 4.364, -13.089], [3.912, 8.152, -12.96], [-1.372, 8.214, -12.634], [-0.715, 4.239, -12.592], [2.124, 9.727, -12.485], [-3.839, 13.831, -12.225], [-4.226, 7.882, -12.152], [0.497, 2.394, -11.634], [-0.285, 10.349, -11.607], [-0.236, 6.268, -11.383], [-4.062, 5.702, -11.061], [-3.825, 10.048, -11.083], [2.175, 6.027, -10.434], [-2.309, 13.909, -10.14], [1.824, 9.977, -9.974], [-5.959, 10.131, -9.771], [-2.031, 6.067, -9.75], [-1.858, 10.034, -9.647], [2.043, 7.9, -8.69], [-6.046, 7.923, -8.63], [2.01, 4.215, -8.587], [-1.988, 3.959, -8.518], [-2.064, 12.134, -8.421], [-1.964, 8.0, -8.309], [4.006, 8.022, -7.167], [0.031, 4.017, -7.116], [-4.078, 8.029, -7.087], [0.118, 7.97, -7.076], [-4.007, 4.031, -7.089], [-4.076, 12.068, -7.057], [0.012, 1.993, -5.706], [0.005, 5.99, -5.656], [0.015, 10.023, -5.692], [-4.009, 6.026, -5.662], [-4.046, 10.041, -5.671], [-4.014, 14.08, -5.674], [-6.02, 6.02, -4.257], [-6.02, 10.033, -4.257], [2.007, 6.02, -4.257], [-2.007, 2.007, -4.257], [-2.007, 6.02, -4.257], [-2.007, 10.033, -4.257], [-6.02, 8.027, -2.838], [-6.02, 12.04, -2.838], [2.007, 8.027, -2.838], [-2.007, 4.013, -2.838], [-2.007, 8.027, -2.838], [-2.007, 12.04, -2.838], [-4.013, 4.013, -1.419], [-4.013, 8.027, -1.419], [-4.013, 12.04, -1.419], [-8.027, 8.027, -1.419], [0.0, 4.013, -1.419], [0.0, 8.027, -1.419], [-4.013, 6.02, 0.0], [-4.013, 10.033, 0.0], [-4.013, 14.047, 0.0], [0.0, 2.007, 0.0], [0.0, 6.02, 0.0], [0.0, 10.033, 0.0], [-2.007, 2.007, 1.419], [-2.007, 6.02, 1.419], [-2.007, 10.033, 1.419], [-6.02, 6.02, 1.419], [-6.02, 10.033, 1.419], [2.007, 6.02, 1.419], [-2.007, 4.013, 2.838], [-2.007, 8.027, 2.838], [-2.007, 12.04, 2.838], [-6.02, 8.027, 2.838], [-6.02, 12.04, 2.838], [2.007, 8.027, 2.838], [-8.027, 8.027, 4.257], [0.0, 4.013, 4.257], [0.0, 8.027, 4.257], [-4.013, 4.013, 4.257], [-4.013, 8.027, 4.257], [-4.013, 12.04, 4.257], [0.011, 2.006, 5.73], [0.055, 6.033, 5.654], [-0.02, 10.011, 5.698], [-3.996, 6.02, 5.635], [-4.003, 10.041, 5.708], [-4.085, 14.062, 5.663], [-2.038, 13.997, 6.949], [-1.952, 6.071, 6.999], [1.98, 9.985, 7.136], [-5.983, 10.082, 7.183], [-2.011, 9.986, 7.172], [1.981, 6.132, 7.198], [-1.999, 4.061, 8.346], [-5.993, 7.915, 8.382], [-1.892, 12.081, 8.478], [-5.934, 12.173, 8.634], [-2.083, 7.932, 8.598], [1.844, 8.1, 8.803], [-3.904, 4.663, 9.766], [-4.123, 7.227, 9.811], [-0.046, 4.043, 9.806], [-3.911, 15.912, 9.904], [-3.813, 12.056, 9.994], [-0.36, 8.465, 10.296], [0.331, 2.006, 11.081], [-3.792, 9.945, 11.172], [-1.047, 5.107, 11.807], [1.862, 7.018, 11.785], [-3.293, 3.972, 12.059], [-1.425, 9.948, 12.174], [-3.16, 14.843, 12.091], [-4.766, 7.852, 12.202], [-3.055, 12.319, 12.484], [-0.475, 7.335, 12.675], [-4.926, 5.544, 12.753], [-5.854, 10.598, 12.758], [-1.25, 1.205, 12.884], [-5.348, 12.912, 13.193], [-2.695, 8.165, 13.308], [-0.054, 3.408, 13.321], [0.585, 10.004, 13.431], [3.72, 7.534, 14.298], [-2.06, 10.789, 14.314], [-5.212, 8.894, 14.326], [0.381, 5.906, 14.333], [-2.973, 4.461, 14.399], [1.2, 8.314, 15.105], [-1.259, 13.097, 15.127], [-4.372, 11.516, 15.11], [-1.961, 6.701, 15.137], [0.436, 1.879, 15.153], [2.437, 5.916, 15.59], [-3.194, 9.097, 15.666], [-0.83, 4.26, 15.646], [-0.035, 10.69, 15.758], [-6.438, 7.487, 15.782], [-3.214, 13.094, 16.569], [-1.569, 1.848, 16.548], [-4.021, 6.679, 16.508], [1.666, 3.446, 16.55], [-0.751, 8.28, 16.578], [-3.966, 10.645, 17.455], [1.643, 7.413, 17.429], [-0.794, 12.244, 17.484], [-7.173, 9.028, 17.487], [-1.562, 5.818, 17.45], [-4.044, 14.738, 18.07], [-2.414, 3.505, 18.032], [-4.796, 8.329, 18.058], [0.81, 5.107, 18.013], [-1.619, 9.926, 18.07], [-2.833, 12.34, 19.064], [2.801, 9.119, 19.028], [-3.626, 5.909, 19.026], [-6.012, 10.73, 19.049], [-0.4, 7.51, 19.044], [-5.228, 13.12, 19.41], [0.402, 9.908, 19.394], [-6.028, 6.716, 19.401], [-0.398, 3.488, 19.374], [-2.8, 8.301, 19.422], [-4.0, 10.73, 20.638], [1.603, 7.486, 20.593], [-0.813, 12.33, 20.606], [-7.223, 9.11, 20.621], [-1.615, 5.895, 20.606], [-1.606, 9.933, 20.977], [-4.021, 14.728, 20.975], [-2.432, 3.495, 20.935], [-4.819, 8.327, 20.968], [0.783, 5.099, 20.945], [-2.792, 12.349, 22.0], [2.785, 9.109, 21.928], [-3.63, 5.914, 21.954], [-6.011, 10.741, 21.949], [-0.403, 7.518, 21.948], [-5.181, 13.034, 22.575], [0.447, 9.826, 22.55], [-5.977, 6.634, 22.583], [-0.364, 3.39, 22.491], [-2.777, 8.259, 22.548], [-1.995, 10.685, 23.495], [3.598, 7.469, 23.467], [-2.854, 4.209, 23.411], [-5.247, 9.085, 23.491], [0.397, 5.827, 23.425]]}}, {"contact_face": "(010)", "contact_strains_percent": [3.2, -2.3], "area_angstrom2": 96.6, "formula": "Ge102Mo20Pt52Si60", "electron_barrier_eV": 0.64, "hole_barrier_eV": 0.01, "interface_energy_J_per_m2": 0.77, "k_mesh": [6, 2, 1], "largest_force_eV_per_angstrom": 0.09, "relaxation_settled": true, "thickest_mixed_layer_angstrom": 1.0, "contact_atoms": 132, "contact_atoms_over_3.6_angstrom_from_the_semiconductors": 96, "structure_from_the_learned_potential": {"lattice_angstrom": [[4.013, 4.013, 0.0], [-12.04, 12.04, 0.0], [0.936, -1.12, 44.571]], "species": ["Pt", "Pt", "Pt", "Pt", "Pt", "Si", "Si", "Si", "Si", "Si", "Si", "Si", "Si", "Si", "Si", "Pt", "Pt", "Pt", "Pt", "Pt", "Pt", "Pt", "Pt", "Pt", "Pt", "Ge", "Ge", "Ge", "Ge", "Ge", "Pt", "Ge", "Ge", "Ge", "Ge", "Ge", "Ge", "Ge", "Ge", "Ge", "Ge", "Ge", "Ge", "Ge", "Ge", "Ge", "Ge", "Ge", "Ge", "Ge", "Ge", "Ge", "Ge", "Ge", "Ge", "Ge", "Ge", "Ge", "Ge", "Ge", "Ge", "Ge", "Ge", "Ge", "Ge", "Ge", "Ge", "Ge", "Ge", "Ge", "Ge", "Ge", "Ge", "Ge", "Ge", "Ge", "Ge", "Ge", "Ge", "Ge", "Ge", "Ge", "Ge", "Ge", "Ge", "Ge", "Ge", "Ge", "Ge", "Ge", "Ge", "Ge", "Ge", "Ge", "Ge", "Ge", "Ge", "Ge", "Ge", "Ge", "Ge", "Ge", "Ge", "Ge", "Ge", "Ge", "Ge", "Ge", "Ge", "Ge", "Ge", "Ge", "Ge", "Ge", "Ge", "Ge", "Ge", "Ge", "Ge", "Ge", "Ge", "Ge", "Ge", "Pt", "Ge", "Ge", "Ge", "Ge", "Ge", "Pt", "Pt", "Pt", "Pt", "Pt", "Pt", "Pt", "Pt", "Pt", "Pt", "Si", "Si", "Si", "Si", "Si", "Si", "Si", "Si", "Si", "Si", "Pt", "Pt", "Pt", "Pt", "Pt", "Mo", "Mo", "Mo", "Mo", "Mo", "Si", "Si", "Si", "Si", "Si", "Si", "Si", "Si", "Si", "Si", "Mo", "Mo", "Mo", "Mo", "Mo", "Pt", "Pt", "Pt", "Pt", "Pt", "Si", "Si", "Si", "Si", "Si", "Si", "Si", "Si", "Si", "Si", "Pt", "Pt", "Pt", "Pt", "Pt", "Pt", "Pt", "Pt", "Pt", "Pt", "Si", "Si", "Si", "Si", "Si", "Si", "Si", "Si", "Si", "Si", "Pt", "Pt", "Pt", "Pt", "Pt", "Mo", "Mo", "Mo", "Mo", "Mo", "Si", "Si", "Si", "Si", "Si", "Si", "Si", "Si", "Si", "Si", "Mo", "Mo", "Mo", "Mo", "Mo"], "cartesian_positions_angstrom": [[0.775, 3.697, -15.791], [-6.4, 10.86, -15.802], [-4.001, 8.472, -15.744], [-1.476, 5.989, -15.725], [-8.777, 13.239, -15.717], [0.781, 1.154, -15.044], [-6.464, 8.38, -15.052], [-4.036, 5.966, -15.007], [-1.673, 3.524, -14.955], [-8.909, 10.757, -14.972], [-2.641, 9.725, -14.231], [-7.501, 14.524, -14.179], [2.154, 4.977, -14.149], [-5.089, 12.234, -14.111], [-0.255, 7.398, -14.091], [1.996, 2.575, -13.505], [-2.662, 7.266, -13.502], [-5.266, 9.815, -13.472], [-0.284, 4.731, -13.373], [-7.459, 11.962, -13.414], [0.154, 0.4, -12.779], [-7.083, 7.6, -12.78], [-4.802, 5.395, -12.664], [-2.441, 2.827, -12.563], [-9.741, 10.197, -12.559], [-9.391, 12.678, -12.042], [-2.248, 5.367, -11.931], [-4.515, 7.859, -11.985], [-7.329, 9.941, -11.852], [0.021, 2.729, -11.81], [1.942, 4.026, -11.037], [-4.109, 10.122, -10.996], [-5.804, 5.883, -10.2], [1.016, 6.251, -10.147], [-6.465, 14.108, -10.108], [-9.009, 14.03, -10.008], [-1.45, 5.983, -9.702], [-6.152, 10.144, -9.712], [-9.977, 12.104, -8.634], [-6.001, 7.933, -8.617], [1.994, 4.175, -8.602], [-2.029, 3.917, -8.512], [-1.959, 8.049, -8.511], [-6.085, 12.214, -8.479], [0.034, 0.09, -7.199], [0.013, 3.92, -7.138], [-4.016, 8.023, -7.14], [-4.0, 12.029, -7.148], [-8.07, 12.04, -7.06], [-4.0, 4.046, -7.046], [-8.017, 10.01, -5.681], [-8.04, 14.106, -5.716], [-4.007, 6.051, -5.662], [-4.023, 10.031, -5.699], [0.012, 1.987, -5.657], [-0.001, 5.98, -5.706], [-2.007, 10.033, -4.257], [-6.02, 10.033, -4.257], [2.007, 6.02, -4.257], [-2.007, 6.02, -4.257], [-6.02, 14.047, -4.257], [2.007, 2.007, -4.257], [-6.02, 8.027, -2.838], [-6.02, 12.04, -2.838], [-2.007, 4.013, -2.838], [-2.007, 8.027, -2.838], [-10.033, 12.04, -2.838], [2.007, 4.013, -2.838], [0.0, 8.027, -1.419], [-4.013, 8.027, -1.419], [4.013, 4.013, -1.419], [0.0, 4.013, -1.419], [-4.013, 12.04, -1.419], [-8.027, 12.04, -1.419], [-4.013, 6.02, 0.0], [-4.013, 10.033, 0.0], [0.0, 2.007, 0.0], [0.0, 6.02, 0.0], [-8.027, 10.033, 0.0], [-8.027, 14.047, 0.0], [2.007, 6.02, 1.419], [-2.007, 6.02, 1.419], [-6.02, 14.047, 1.419], [2.007, 2.007, 1.419], [-2.007, 10.033, 1.419], [-6.02, 10.033, 1.419], [-2.007, 4.013, 2.838], [-2.007, 8.027, 2.838], [-10.033, 12.04, 2.838], [2.007, 4.013, 2.838], [-6.02, 8.027, 2.838], [-6.02, 12.04, 2.838], [4.013, 4.013, 4.257], [0.0, 4.013, 4.257], [-4.013, 12.04, 4.257], [-8.027, 12.04, 4.257], [0.0, 8.027, 4.257], [-4.013, 8.027, 4.257], [-0.019, 2.002, 5.684], [-0.032, 6.034, 5.658], [-8.07, 10.032, 5.697], [-8.008, 14.056, 5.668], [-3.986, 5.998, 5.709], [-4.011, 10.035, 5.702], [2.032, 2.048, 7.059], [-6.058, 10.056, 7.103], [1.942, 6.023, 7.077], [-1.984, 9.943, 7.132], [-10.07, 10.074, 7.176], [-1.969, 5.993, 7.167], [-5.954, 7.997, 8.453], [1.917, 4.028, 8.507], [-6.169, 12.05, 8.59], [-1.816, 3.949, 8.563], [-10.08, 12.158, 8.565], [-1.97, 7.961, 8.66], [-3.99, 11.964, 9.729], [-0.109, 0.731, 9.748], [-3.812, 4.026, 9.932], [-4.078, 7.828, 10.058], [0.089, 3.277, 10.092], [-8.183, 12.309, 10.211], [-8.129, 9.99, 11.02], [-4.112, 5.868, 11.454], [0.602, 6.285, 11.764], [-6.466, 13.634, 11.896], [-4.252, 10.902, 11.906], [3.159, 3.894, 11.932], [-1.874, 8.458, 12.145], [0.56, 3.809, 12.566], [-4.33, 8.49, 12.636], [-6.629, 10.949, 12.815], [-8.956, 13.378, 12.746], [-1.715, 6.083, 12.869], [-1.48, 1.834, 13.378], [-6.333, 6.555, 13.481], [-8.583, 8.913, 13.489], [-11.011, 11.432, 13.495], [-3.695, 4.068, 13.576], [1.069, 1.865, 14.063], [-3.777, 6.588, 14.178], [-6.137, 9.02, 14.229], [-8.555, 11.484, 14.233], [-1.252, 4.171, 14.242], [1.283, 4.421, 14.971], [-3.564, 9.219, 15.043], [-8.329, 14.115, 15.037], [-5.926, 11.665, 15.09], [-1.073, 6.83, 15.115], [-0.278, 0.599, 15.724], [-5.069, 5.322, 15.774], [-9.844, 10.129, 15.778], [-7.47, 7.735, 15.821], [-2.58, 2.838, 15.829], [1.786, 2.532, 16.655], [-0.62, 4.904, 16.698], [-3.047, 7.313, 16.681], [-5.446, 9.727, 16.703], [-7.867, 12.162, 16.686], [-10.394, 12.068, 17.049], [-0.671, 2.446, 17.196], [-3.132, 4.805, 17.091], [-5.538, 7.234, 17.136], [-7.932, 9.668, 17.151], [-8.362, 14.067, 18.242], [1.306, 4.433, 18.243], [-1.126, 6.825, 18.261], [-3.524, 9.238, 18.26], [-5.942, 11.666, 18.259], [-0.216, 0.507, 18.688], [-2.632, 2.922, 18.704], [-5.034, 5.32, 18.689], [-7.449, 7.736, 18.699], [-9.87, 10.162, 18.679], [1.786, 2.528, 19.637], [-0.61, 4.921, 19.639], [-3.027, 7.334, 19.639], [-5.439, 9.749, 19.636], [-7.855, 12.167, 19.632], [-10.338, 12.075, 20.298], [-0.706, 2.433, 20.304], [-3.11, 4.844, 20.305], [-5.524, 7.249, 20.302], [-7.941, 9.668, 20.296], [3.139, 3.871, 21.126], [0.729, 6.279, 21.129], [-1.677, 8.683, 21.128], [-4.091, 11.094, 21.126], [-6.5, 13.509, 21.12], [-9.072, 13.338, 21.997], [0.561, 3.702, 22.0], [-1.847, 6.111, 22.0], [-4.257, 8.513, 21.999], [-6.673, 10.929, 21.995], [-11.081, 11.336, 22.609], [-1.445, 1.696, 22.606], [-3.853, 4.104, 22.616], [-6.268, 6.511, 22.608], [-8.677, 8.922, 22.604], [1.131, 1.861, 23.481], [-1.279, 4.271, 23.48], [-3.684, 6.676, 23.486], [-6.099, 9.086, 23.474], [-8.507, 11.498, 23.479], [-8.33, 14.081, 24.308], [1.295, 4.438, 24.305], [-1.102, 6.856, 24.315], [-3.517, 9.251, 24.31], [-5.932, 11.67, 24.305], [-0.234, 0.534, 24.98], [-2.607, 2.905, 24.977], [-5.044, 5.335, 24.971], [-7.445, 7.739, 24.974], [-9.857, 10.145, 24.962], [1.789, 2.512, 25.908], [-0.633, 4.929, 25.913], [-3.028, 7.322, 25.926], [-5.447, 9.743, 25.904], [-7.866, 12.153, 25.921], [-10.368, 12.047, 26.342], [-0.702, 2.441, 26.388], [-3.134, 4.812, 26.337], [-5.536, 7.245, 26.359], [-7.951, 9.652, 26.349], [-8.372, 14.052, 27.529], [1.326, 4.48, 27.405], [-1.124, 6.793, 27.544], [-3.521, 9.27, 27.46], [-5.941, 11.661, 27.458], [-0.224, 0.511, 27.936], [-2.626, 2.929, 27.944], [-5.034, 5.31, 27.909], [-7.468, 7.744, 27.925], [-9.871, 10.133, 27.912]]}, "structure_relaxed_in_r2scan": {"lattice_angstrom": [[4.013, 4.013, 0.0], [-12.04, 12.04, 0.0], [0.951, -1.064, 44.463]], "species": ["Pt", "Pt", "Pt", "Pt", "Pt", "Si", "Si", "Si", "Si", "Si", "Si", "Si", "Si", "Si", "Si", "Pt", "Pt", "Pt", "Pt", "Pt", "Pt", "Pt", "Pt", "Pt", "Pt", "Ge", "Ge", "Ge", "Ge", "Ge", "Pt", "Ge", "Ge", "Ge", "Ge", "Ge", "Ge", "Ge", "Ge", "Ge", "Ge", "Ge", "Ge", "Ge", "Ge", "Ge", "Ge", "Ge", "Ge", "Ge", "Ge", "Ge", "Ge", "Ge", "Ge", "Ge", "Ge", "Ge", "Ge", "Ge", "Ge", "Ge", "Ge", "Ge", "Ge", "Ge", "Ge", "Ge", "Ge", "Ge", "Ge", "Ge", "Ge", "Ge", "Ge", "Ge", "Ge", "Ge", "Ge", "Ge", "Ge", "Ge", "Ge", "Ge", "Ge", "Ge", "Ge", "Ge", "Ge", "Ge", "Ge", "Ge", "Ge", "Ge", "Ge", "Ge", "Ge", "Ge", "Ge", "Ge", "Ge", "Ge", "Ge", "Ge", "Ge", "Ge", "Ge", "Ge", "Ge", "Ge", "Ge", "Ge", "Ge", "Ge", "Ge", "Ge", "Ge", "Ge", "Ge", "Ge", "Ge", "Ge", "Ge", "Pt", "Ge", "Ge", "Ge", "Ge", "Ge", "Pt", "Pt", "Pt", "Pt", "Pt", "Pt", "Pt", "Pt", "Pt", "Pt", "Si", "Si", "Si", "Si", "Si", "Si", "Si", "Si", "Si", "Si", "Pt", "Pt", "Pt", "Pt", "Pt", "Mo", "Mo", "Mo", "Mo", "Mo", "Si", "Si", "Si", "Si", "Si", "Si", "Si", "Si", "Si", "Si", "Mo", "Mo", "Mo", "Mo", "Mo", "Pt", "Pt", "Pt", "Pt", "Pt", "Si", "Si", "Si", "Si", "Si", "Si", "Si", "Si", "Si", "Si", "Pt", "Pt", "Pt", "Pt", "Pt", "Pt", "Pt", "Pt", "Pt", "Pt", "Si", "Si", "Si", "Si", "Si", "Si", "Si", "Si", "Si", "Si", "Pt", "Pt", "Pt", "Pt", "Pt", "Mo", "Mo", "Mo", "Mo", "Mo", "Si", "Si", "Si", "Si", "Si", "Si", "Si", "Si", "Si", "Si", "Mo", "Mo", "Mo", "Mo", "Mo"], "cartesian_positions_angstrom": [[0.786, 3.616, -15.716], [-6.415, 10.814, -15.663], [-4.009, 8.406, -15.656], [-1.575, 5.981, -15.65], [-8.837, 13.222, -15.622], [0.73, 1.133, -14.99], [-6.478, 8.324, -14.992], [-4.076, 5.916, -14.972], [-1.701, 3.481, -14.926], [-8.934, 10.717, -14.915], [-2.673, 9.703, -14.114], [-7.525, 14.485, -14.097], [2.118, 4.946, -14.125], [-5.164, 12.191, -14.068], [-0.299, 7.311, -14.082], [1.934, 2.581, -13.376], [-2.74, 7.203, -13.392], [-5.26, 9.644, -13.332], [-0.347, 4.625, -13.295], [-7.541, 11.923, -13.312], [0.096, 0.377, -12.757], [-7.258, 7.623, -12.745], [-4.769, 5.213, -12.681], [-2.51, 2.733, -12.579], [-9.744, 10.087, -12.524], [-9.47, 12.653, -11.965], [-2.264, 5.282, -11.882], [-4.433, 7.776, -11.732], [-7.312, 9.956, -11.755], [0.02, 2.684, -11.642], [1.972, 4.066, -10.932], [-4.147, 10.144, -10.934], [-5.816, 5.944, -10.229], [0.997, 6.253, -10.143], [-6.45, 14.088, -10.068], [-8.984, 14.004, -9.949], [-1.458, 5.957, -9.671], [-6.162, 10.149, -9.623], [-9.971, 12.074, -8.59], [-6.02, 7.934, -8.573], [2.018, 4.075, -8.513], [-2.046, 3.878, -8.487], [-1.958, 8.047, -8.52], [-6.063, 12.231, -8.42], [0.063, 0.076, -7.143], [-0.008, 3.919, -7.105], [-4.012, 8.036, -7.141], [-4.0, 12.024, -7.107], [-8.058, 12.051, -7.036], [-4.01, 4.051, -7.04], [-8.012, 10.014, -5.669], [-8.04, 14.088, -5.688], [-4.006, 6.055, -5.66], [-4.024, 10.026, -5.684], [0.009, 1.991, -5.63], [-0.005, 5.994, -5.7], [-2.007, 10.033, -4.257], [-6.02, 10.033, -4.257], [2.007, 6.02, -4.257], [-2.007, 6.02, -4.257], [-6.02, 14.047, -4.257], [2.007, 2.007, -4.257], [-6.02, 8.027, -2.838], [-6.02, 12.04, -2.838], [-2.007, 4.013, -2.838], [-2.007, 8.027, -2.838], [-10.033, 12.04, -2.838], [2.007, 4.013, -2.838], [0.0, 8.027, -1.419], [-4.013, 8.027, -1.419], [4.013, 4.013, -1.419], [0.0, 4.013, -1.419], [-4.013, 12.04, -1.419], [-8.027, 12.04, -1.419], [-4.013, 6.02, 0.0], [-4.013, 10.033, 0.0], [0.0, 2.007, 0.0], [0.0, 6.02, 0.0], [-8.027, 10.033, 0.0], [-8.027, 14.047, 0.0], [2.007, 6.02, 1.419], [-2.007, 6.02, 1.419], [-6.02, 14.047, 1.419], [2.007, 2.007, 1.419], [-2.007, 10.033, 1.419], [-6.02, 10.033, 1.419], [-2.007, 4.013, 2.838], [-2.007, 8.027, 2.838], [-10.033, 12.04, 2.838], [2.007, 4.013, 2.838], [-6.02, 8.027, 2.838], [-6.02, 12.04, 2.838], [4.013, 4.013, 4.257], [0.0, 4.013, 4.257], [-4.013, 12.04, 4.257], [-8.027, 12.04, 4.257], [0.0, 8.027, 4.257], [-4.013, 8.027, 4.257], [0.008, 1.996, 5.689], [-0.014, 6.037, 5.647], [-8.05, 10.035, 5.682], [-7.98, 14.06, 5.671], [-3.971, 5.994, 5.684], [-3.992, 10.034, 5.687], [2.071, 2.045, 7.066], [-6.038, 10.039, 7.062], [1.967, 6.032, 7.056], [-1.958, 9.935, 7.093], [-10.024, 10.086, 7.179], [-1.962, 5.988, 7.128], [-5.92, 7.986, 8.397], [1.972, 4.04, 8.483], [-6.094, 12.029, 8.523], [-1.798, 3.964, 8.531], [-10.037, 12.164, 8.606], [-1.994, 7.958, 8.609], [-3.945, 11.965, 9.678], [-0.074, 0.772, 9.751], [-3.826, 3.996, 9.841], [-4.086, 7.866, 10.026], [0.13, 3.327, 10.047], [-7.998, 12.328, 10.197], [-8.141, 9.984, 10.957], [-4.036, 5.871, 11.34], [0.551, 6.295, 11.72], [-6.478, 13.819, 11.717], [-4.328, 10.831, 11.794], [3.144, 3.953, 11.921], [-1.814, 8.515, 12.141], [0.563, 3.786, 12.554], [-4.327, 8.43, 12.649], [-6.671, 10.879, 12.787], [-9.128, 13.497, 12.809], [-1.772, 6.074, 12.886], [-1.554, 1.857, 13.332], [-6.442, 6.562, 13.408], [-8.68, 8.87, 13.348], [-11.04, 11.417, 13.443], [-3.733, 4.085, 13.529], [0.971, 1.89, 14.088], [-3.801, 6.587, 14.156], [-6.17, 8.994, 14.168], [-8.585, 11.535, 14.148], [-1.247, 4.189, 14.226], [1.265, 4.454, 14.984], [-3.604, 9.222, 15.013], [-8.34, 14.127, 15.039], [-5.973, 11.69, 15.039], [-1.102, 6.86, 15.107], [-0.263, 0.561, 15.694], [-5.114, 5.335, 15.722], [-9.869, 10.158, 15.706], [-7.514, 7.743, 15.74], [-2.633, 2.897, 15.783], [1.75, 2.544, 16.639], [-0.646, 4.914, 16.681], [-3.09, 7.325, 16.658], [-5.492, 9.73, 16.646], [-7.884, 12.168, 16.649], [-10.403, 12.064, 17.038], [-0.738, 2.421, 17.114], [-3.186, 4.817, 17.063], [-5.602, 7.224, 17.072], [-7.988, 9.652, 17.074], [-8.396, 14.053, 18.221], [1.251, 4.425, 18.232], [-1.181, 6.824, 18.244], [-3.584, 9.234, 18.224], [-5.989, 11.647, 18.225], [-0.258, 0.508, 18.64], [-2.669, 2.919, 18.656], [-5.088, 5.326, 18.648], [-7.492, 7.739, 18.643], [-9.898, 10.148, 18.628], [1.759, 2.526, 19.623], [-0.648, 4.932, 19.638], [-3.073, 7.347, 19.632], [-5.474, 9.756, 19.623], [-7.877, 12.161, 19.625], [-10.366, 12.073, 20.235], [-0.733, 2.442, 20.24], [-3.148, 4.853, 20.243], [-5.559, 7.262, 20.242], [-7.967, 9.673, 20.237], [3.122, 3.886, 21.073], [0.71, 6.301, 21.082], [-1.703, 8.706, 21.077], [-4.109, 11.115, 21.075], [-6.515, 13.521, 21.068], [-9.109, 13.325, 21.998], [0.522, 3.698, 21.999], [-1.894, 6.109, 22.003], [-4.303, 8.518, 22.008], [-6.705, 10.922, 22.007], [-11.117, 11.321, 22.53], [-1.481, 1.69, 22.528], [-3.9, 4.102, 22.536], [-6.307, 6.51, 22.533], [-8.714, 8.917, 22.529], [1.118, 1.882, 23.452], [-1.295, 4.293, 23.453], [-3.705, 6.703, 23.463], [-6.112, 9.111, 23.468], [-8.518, 11.515, 23.462], [-8.355, 14.082, 24.291], [1.274, 4.45, 24.285], [-1.137, 6.863, 24.294], [-3.545, 9.268, 24.3], [-5.95, 11.673, 24.3], [-0.248, 0.528, 24.902], [-2.649, 2.926, 24.903], [-5.067, 5.341, 24.904], [-7.475, 7.751, 24.915], [-9.877, 10.149, 24.907], [1.754, 2.521, 25.876], [-0.66, 4.926, 25.882], [-3.066, 7.334, 25.899], [-5.476, 9.746, 25.901], [-7.884, 12.15, 25.896], [-10.396, 12.045, 26.296], [-0.755, 2.424, 26.305], [-3.168, 4.818, 26.294], [-5.581, 7.232, 26.307], [-7.987, 9.643, 26.316], [-8.382, 14.06, 27.459], [1.253, 4.444, 27.426], [-1.149, 6.82, 27.469], [-3.561, 9.25, 27.466], [-5.988, 11.65, 27.478], [-0.257, 0.525, 27.87], [-2.653, 2.923, 27.882], [-5.063, 5.323, 27.867], [-7.486, 7.749, 27.893], [-9.886, 10.143, 27.876]]}}, {"contact_face": "(010)", "contact_strains_percent": [6.4, -5.3], "area_angstrom2": 96.6, "formula": "Ge96Mo10Pt42Si49", "electron_barrier_eV": 0.52, "hole_barrier_eV": 0.13, "interface_energy_J_per_m2": 0.61, "rough_electron_barriers_at_the_semiconductors_upper_and_lower_faces_from_the_field_in_its_middle_eV": [0.36, 0.67], "k_mesh": [4, 4, 1], "largest_force_eV_per_angstrom": 0.074, "relaxation_settled": true, "thickest_mixed_layer_angstrom": 1.3, "contact_atoms": 101, "contact_atoms_over_3.6_angstrom_from_the_semiconductors": 68, "structure_from_the_learned_potential": {"lattice_angstrom": [[4.013, 8.027, 0.0], [-8.027, 8.027, 0.0], [-2.552, 5.73, 38.56]], "species": ["Pt", "Pt", "Pt", "Pt", "Pt", "Pt", "Pt", "Pt", "Pt", "Pt", "Si", "Si", "Si", "Si", "Si", "Si", "Si", "Si", "Ge", "Ge", "Pt", "Pt", "Pt", "Pt", "Si", "Pt", "Pt", "Ge", "Ge", "Ge", "Ge", "Ge", "Ge", "Ge", "Ge", "Ge", "Ge", "Ge", "Ge", "Ge", "Ge", "Ge", "Ge", "Ge", "Ge", "Ge", "Ge", "Ge", "Ge", "Ge", "Ge", "Ge", "Ge", "Ge", "Ge", "Ge", "Ge", "Ge", "Ge", "Ge", "Ge", "Ge", "Ge", "Ge", "Ge", "Ge", "Ge", "Ge", "Ge", "Ge", "Ge", "Ge", "Ge", "Ge", "Ge", "Ge", "Ge", "Ge", "Ge", "Ge", "Ge", "Ge", "Ge", "Ge", "Ge", "Ge", "Ge", "Ge", "Ge", "Ge", "Ge", "Ge", "Ge", "Ge", "Ge", "Ge", "Ge", "Ge", "Ge", "Ge", "Ge", "Ge", "Ge", "Ge", "Ge", "Ge", "Ge", "Ge", "Ge", "Ge", "Ge", "Ge", "Ge", "Ge", "Ge", "Ge", "Ge", "Ge", "Ge", "Ge", "Ge", "Pt", "Pt", "Pt", "Pt", "Pt", "Pt", "Si", "Si", "Si", "Si", "Si", "Si", "Si", "Si", "Si", "Si", "Pt", "Pt", "Pt", "Pt", "Pt", "Pt", "Pt", "Pt", "Pt", "Pt", "Si", "Si", "Si", "Si", "Si", "Si", "Si", "Si", "Si", "Si", "Pt", "Pt", "Pt", "Pt", "Pt", "Mo", "Mo", "Mo", "Mo", "Mo", "Si", "Si", "Si", "Si", "Si", "Si", "Si", "Si", "Si", "Si", "Mo", "Mo", "Mo", "Mo", "Mo", "Pt", "Pt", "Pt", "Pt", "Pt", "Si", "Si", "Si", "Si", "Si", "Si", "Si", "Si", "Si", "Si"], "cartesian_positions_angstrom": [[0.759, 4.984, -15.652], [-0.794, 11.464, -15.646], [-5.643, 6.368, -15.644], [-6.496, 9.752, -15.641], [0.023, 8.115, -15.618], [-3.645, 10.427, -15.035], [2.756, 9.033, -15.038], [-4.489, 13.812, -14.996], [-2.827, 7.583, -14.868], [-2.028, 4.216, -14.867], [-6.959, 7.828, -14.302], [-1.272, 9.607, -14.244], [0.177, 3.13, -14.195], [-0.581, 6.313, -14.146], [-2.046, 12.681, -13.948], [1.884, 4.945, -13.386], [-5.625, 10.355, -13.393], [1.139, 8.389, -13.338], [-4.781, 6.896, -13.112], [-3.792, 3.945, -13.009], [-3.997, 12.053, -12.794], [3.454, 7.588, -12.678], [-2.375, 6.122, -12.461], [-1.402, 2.503, -12.461], [-2.41, 8.516, -12.373], [0.682, 6.402, -12.038], [-0.251, 9.68, -11.914], [0.735, 1.442, -11.781], [-3.637, 13.883, -11.199], [-3.74, 10.193, -11.183], [-0.798, 4.567, -11.196], [1.541, 9.998, -10.15], [2.185, 6.072, -10.054], [-2.984, 6.117, -10.024], [-1.677, 10.125, -9.85], [-5.817, 9.909, -9.844], [-5.586, 6.036, -9.805], [-2.093, 4.043, -8.752], [2.004, 8.045, -8.627], [1.999, 4.028, -8.63], [-2.077, 8.033, -8.589], [-1.908, 12.089, -8.399], [-5.963, 7.986, -8.378], [-0.055, 4.018, -7.242], [-0.013, 7.953, -7.189], [-4.036, 12.055, -7.135], [3.969, 8.062, -7.119], [-3.93, 4.003, -7.03], [-3.959, 8.073, -7.004], [-0.014, 2.049, -5.712], [-0.007, 5.982, -5.718], [0.008, 9.968, -5.697], [-3.99, 6.027, -5.644], [-4.008, 10.091, -5.649], [-4.025, 14.066, -5.698], [-6.02, 6.02, -4.257], [-6.02, 10.033, -4.257], [2.007, 6.02, -4.257], [-2.007, 2.007, -4.257], [-2.007, 6.02, -4.257], [-2.007, 10.033, -4.257], [-6.02, 8.027, -2.838], [-6.02, 12.04, -2.838], [2.007, 8.027, -2.838], [-2.007, 4.013, -2.838], [-2.007, 8.027, -2.838], [-2.007, 12.04, -2.838], [-4.013, 4.013, -1.419], [-4.013, 8.027, -1.419], [-4.013, 12.04, -1.419], [-8.027, 8.027, -1.419], [0.0, 4.013, -1.419], [0.0, 8.027, -1.419], [-4.013, 6.02, 0.0], [-4.013, 10.033, 0.0], [-4.013, 14.047, 0.0], [0.0, 2.007, 0.0], [0.0, 6.02, 0.0], [0.0, 10.033, 0.0], [-2.007, 2.007, 1.419], [-2.007, 6.02, 1.419], [-2.007, 10.033, 1.419], [-6.02, 6.02, 1.419], [-6.02, 10.033, 1.419], [2.007, 6.02, 1.419], [-2.007, 4.013, 2.838], [-2.007, 8.027, 2.838], [-2.007, 12.04, 2.838], [-6.02, 8.027, 2.838], [-6.02, 12.04, 2.838], [2.007, 8.027, 2.838], [-8.027, 8.027, 4.257], [0.0, 4.013, 4.257], [0.0, 8.027, 4.257], [-4.013, 4.013, 4.257], [-4.013, 8.027, 4.257], [-4.013, 12.04, 4.257], [0.056, 1.993, 5.71], [0.007, 6.007, 5.689], [-0.08, 10.038, 5.654], [-4.114, 6.027, 5.673], [-4.004, 10.031, 5.718], [-3.911, 14.061, 5.684], [1.95, 10.045, 6.976], [2.105, 6.031, 7.036], [-2.102, 6.003, 7.008], [-2.021, 10.112, 7.198], [-5.961, 9.916, 7.232], [-6.011, 6.043, 7.296], [-2.242, 3.984, 8.383], [2.018, 8.055, 8.415], [-5.967, 12.047, 8.457], [-1.954, 7.999, 8.426], [-2.161, 12.083, 8.768], [-5.763, 7.942, 8.924], [-0.116, 4.216, 9.536], [-0.002, 0.828, 9.726], [-0.021, 7.809, 9.893], [0.191, 11.422, 10.339], [-3.57, 8.07, 10.328], [-4.504, 11.7, 10.464], [2.278, 7.005, 10.849], [-1.974, 12.426, 11.247], [-1.093, 9.493, 11.278], [-6.854, 7.327, 11.313], [-0.388, 5.828, 11.354], [-0.015, 2.659, 11.424], [-3.449, 10.015, 11.857], [-2.604, 6.568, 11.99], [-2.011, 3.953, 11.999], [-4.305, 13.53, 12.011], [2.665, 8.882, 12.198], [-6.047, 11.232, 12.668], [-4.287, 4.91, 12.803], [-5.179, 7.963, 12.834], [0.491, 9.611, 12.959], [1.3, 6.418, 12.981], [-0.973, 7.503, 13.621], [-7.446, 9.055, 13.682], [-2.548, 13.899, 13.686], [-1.844, 10.682, 13.725], [-0.188, 4.274, 13.757], [-4.647, 9.91, 14.08], [-5.336, 12.958, 14.221], [-3.018, 3.503, 14.258], [-3.734, 6.728, 14.318], [1.843, 8.236, 14.475], [-0.653, 2.437, 15.224], [-1.44, 5.68, 15.223], [-2.238, 8.85, 15.183], [-3.027, 12.098, 15.219], [-3.842, 15.26, 15.215], [-6.341, 9.386, 15.95], [0.889, 4.532, 16.001], [0.089, 7.777, 16.03], [-0.742, 10.982, 15.972], [-5.481, 6.2, 15.985], [1.475, 10.012, 16.67], [-3.292, 5.048, 16.662], [-4.126, 8.444, 16.612], [-4.914, 11.493, 16.629], [2.324, 6.566, 16.66], [0.271, 2.65, 17.616], [-0.53, 5.9, 17.626], [-1.325, 9.103, 17.624], [-2.081, 12.336, 17.622], [-6.944, 7.502, 17.605], [2.847, 8.543, 17.99], [-1.876, 3.778, 18.138], [-2.771, 6.995, 17.992], [-3.494, 10.244, 18.104], [-4.281, 13.358, 18.108], [-6.337, 9.38, 19.184], [0.899, 4.553, 19.163], [0.063, 7.76, 19.225], [-0.689, 10.998, 19.187], [-5.528, 6.208, 19.191], [-4.943, 11.511, 19.69], [2.285, 6.675, 19.622], [1.492, 9.874, 19.635], [-3.333, 5.11, 19.624], [-4.129, 8.335, 19.631], [0.278, 2.683, 20.546], [-0.527, 5.844, 20.603], [-1.311, 9.136, 20.594], [-2.114, 12.345, 20.565], [-6.924, 7.51, 20.615], [2.902, 8.548, 21.284], [-1.953, 3.727, 21.262], [-2.734, 6.99, 21.235], [-3.539, 10.201, 21.292], [-4.327, 13.413, 21.293], [-5.893, 11.339, 22.164], [1.34, 6.394, 22.01], [0.573, 9.619, 22.079], [-4.25, 4.862, 22.035], [-5.082, 8.145, 22.07]]}, "structure_relaxed_in_r2scan": {"lattice_angstrom": [[4.013, 8.027, 0.0], [-8.027, 8.027, 0.0], [-2.533, 5.767, 38.545]], "species": ["Pt", "Pt", "Pt", "Pt", "Pt", "Pt", "Pt", "Pt", "Pt", "Pt", "Si", "Si", "Si", "Si", "Si", "Si", "Si", "Si", "Ge", "Ge", "Pt", "Pt", "Pt", "Pt", "Si", "Pt", "Pt", "Ge", "Ge", "Ge", "Ge", "Ge", "Ge", "Ge", "Ge", "Ge", "Ge", "Ge", "Ge", "Ge", "Ge", "Ge", "Ge", "Ge", "Ge", "Ge", "Ge", "Ge", "Ge", "Ge", "Ge", "Ge", "Ge", "Ge", "Ge", "Ge", "Ge", "Ge", "Ge", "Ge", "Ge", "Ge", "Ge", "Ge", "Ge", "Ge", "Ge", "Ge", "Ge", "Ge", "Ge", "Ge", "Ge", "Ge", "Ge", "Ge", "Ge", "Ge", "Ge", "Ge", "Ge", "Ge", "Ge", "Ge", "Ge", "Ge", "Ge", "Ge", "Ge", "Ge", "Ge", "Ge", "Ge", "Ge", "Ge", "Ge", "Ge", "Ge", "Ge", "Ge", "Ge", "Ge", "Ge", "Ge", "Ge", "Ge", "Ge", "Ge", "Ge", "Ge", "Ge", "Ge", "Ge", "Ge", "Ge", "Ge", "Ge", "Ge", "Ge", "Ge", "Ge", "Pt", "Pt", "Pt", "Pt", "Pt", "Pt", "Si", "Si", "Si", "Si", "Si", "Si", "Si", "Si", "Si", "Si", "Pt", "Pt", "Pt", "Pt", "Pt", "Pt", "Pt", "Pt", "Pt", "Pt", "Si", "Si", "Si", "Si", "Si", "Si", "Si", "Si", "Si", "Si", "Pt", "Pt", "Pt", "Pt", "Pt", "Mo", "Mo", "Mo", "Mo", "Mo", "Si", "Si", "Si", "Si", "Si", "Si", "Si", "Si", "Si", "Si", "Mo", "Mo", "Mo", "Mo", "Mo", "Pt", "Pt", "Pt", "Pt", "Pt", "Si", "Si", "Si", "Si", "Si", "Si", "Si", "Si", "Si", "Si"], "cartesian_positions_angstrom": [[0.692, 4.909, -15.581], [-0.814, 11.405, -15.611], [-5.701, 6.322, -15.602], [-6.548, 9.734, -15.583], [-0.018, 8.139, -15.548], [-3.69, 10.441, -15.072], [2.703, 8.993, -15.035], [-4.552, 13.757, -15.006], [-2.825, 7.537, -14.905], [-2.057, 4.22, -14.875], [-7.038, 7.79, -14.328], [-1.353, 9.596, -14.191], [0.121, 3.071, -14.128], [-0.593, 6.302, -14.133], [-2.066, 12.634, -13.92], [1.884, 4.905, -13.317], [-5.677, 10.296, -13.324], [1.123, 8.374, -13.282], [-4.749, 6.998, -13.19], [-3.784, 3.948, -12.953], [-4.011, 11.972, -12.773], [3.447, 7.571, -12.662], [-2.38, 6.131, -12.471], [-1.474, 2.448, -12.438], [-2.362, 8.513, -12.234], [0.676, 6.381, -12.007], [-0.256, 9.691, -11.857], [0.69, 1.414, -11.694], [-3.598, 13.844, -11.224], [-3.768, 10.158, -11.106], [-0.845, 4.544, -11.177], [1.541, 10.012, -10.1], [2.204, 6.049, -10.037], [-3.009, 6.099, -10.013], [-1.712, 10.108, -9.79], [-5.85, 9.911, -9.792], [-5.602, 6.028, -9.774], [-2.142, 4.043, -8.691], [2.009, 8.037, -8.619], [1.988, 4.033, -8.586], [-2.082, 8.005, -8.566], [-1.916, 12.082, -8.369], [-5.99, 7.976, -8.347], [-0.073, 4.023, -7.212], [-0.017, 7.95, -7.178], [-4.041, 12.046, -7.114], [3.959, 8.057, -7.09], [-3.965, 4.015, -6.983], [-3.971, 8.068, -7.0], [-0.014, 2.044, -5.699], [-0.002, 5.987, -5.703], [0.005, 9.964, -5.693], [-3.993, 6.042, -5.629], [-4.011, 10.078, -5.643], [-4.028, 14.056, -5.687], [-6.02, 6.02, -4.257], [-6.02, 10.033, -4.257], [2.007, 6.02, -4.257], [-2.007, 2.007, -4.257], [-2.007, 6.02, -4.257], [-2.007, 10.033, -4.257], [-6.02, 8.027, -2.838], [-6.02, 12.04, -2.838], [2.007, 8.027, -2.838], [-2.007, 4.013, -2.838], [-2.007, 8.027, -2.838], [-2.007, 12.04, -2.838], [-4.013, 4.013, -1.419], [-4.013, 8.027, -1.419], [-4.013, 12.04, -1.419], [-8.027, 8.027, -1.419], [0.0, 4.013, -1.419], [0.0, 8.027, -1.419], [-4.013, 6.02, 0.0], [-4.013, 10.033, 0.0], [-4.013, 14.047, 0.0], [0.0, 2.007, 0.0], [0.0, 6.02, 0.0], [0.0, 10.033, 0.0], [-2.007, 2.007, 1.419], [-2.007, 6.02, 1.419], [-2.007, 10.033, 1.419], [-6.02, 6.02, 1.419], [-6.02, 10.033, 1.419], [2.007, 6.02, 1.419], [-2.007, 4.013, 2.838], [-2.007, 8.027, 2.838], [-2.007, 12.04, 2.838], [-6.02, 8.027, 2.838], [-6.02, 12.04, 2.838], [2.007, 8.027, 2.838], [-8.027, 8.027, 4.257], [0.0, 4.013, 4.257], [0.0, 8.027, 4.257], [-4.013, 4.013, 4.257], [-4.013, 8.027, 4.257], [-4.013, 12.04, 4.257], [0.039, 1.985, 5.702], [0.013, 6.009, 5.682], [-0.089, 10.04, 5.644], [-4.099, 6.028, 5.647], [-4.018, 10.022, 5.712], [-3.913, 14.065, 5.671], [1.939, 10.048, 6.96], [2.11, 6.045, 7.03], [-2.091, 6.019, 6.981], [-2.025, 10.104, 7.178], [-5.989, 9.909, 7.221], [-5.995, 6.056, 7.251], [-2.206, 4.002, 8.339], [2.054, 8.075, 8.412], [-5.981, 12.054, 8.41], [-1.933, 7.994, 8.405], [-2.106, 12.089, 8.712], [-5.76, 7.936, 8.926], [-0.101, 4.255, 9.522], [0.002, 0.898, 9.721], [-0.001, 7.845, 9.862], [0.159, 11.489, 10.194], [-3.563, 8.082, 10.277], [-4.53, 11.706, 10.408], [2.279, 7.013, 10.857], [-2.018, 12.437, 11.216], [-1.023, 9.574, 11.237], [-6.884, 7.34, 11.273], [-0.382, 5.868, 11.339], [-0.05, 2.73, 11.428], [-3.394, 10.062, 11.768], [-2.608, 6.566, 11.93], [-2.061, 4.025, 11.922], [-4.295, 13.519, 11.985], [2.693, 8.903, 12.181], [-6.054, 11.224, 12.611], [-4.311, 4.924, 12.741], [-5.24, 7.981, 12.793], [0.474, 9.577, 12.979], [1.277, 6.367, 12.988], [-1.031, 7.539, 13.633], [-7.422, 9.123, 13.667], [-2.578, 13.94, 13.688], [-1.872, 10.667, 13.73], [-0.227, 4.307, 13.758], [-4.633, 9.908, 13.979], [-5.338, 12.905, 14.172], [-3.076, 3.505, 14.19], [-3.81, 6.737, 14.219], [1.818, 8.18, 14.42], [-0.632, 2.476, 15.22], [-1.436, 5.725, 15.217], [-2.241, 8.871, 15.207], [-3.036, 12.117, 15.207], [-3.84, 15.322, 15.2], [-6.312, 9.405, 15.948], [0.897, 4.566, 15.983], [0.087, 7.789, 16.037], [-0.734, 11.005, 15.976], [-5.505, 6.199, 15.989], [1.506, 9.996, 16.617], [-3.293, 5.124, 16.615], [-4.111, 8.381, 16.605], [-4.903, 11.538, 16.634], [2.354, 6.626, 16.649], [0.291, 2.695, 17.596], [-0.511, 5.914, 17.616], [-1.319, 9.127, 17.622], [-2.102, 12.335, 17.614], [-6.929, 7.521, 17.599], [2.877, 8.581, 18.002], [-1.895, 3.805, 18.07], [-2.734, 7.006, 18.041], [-3.523, 10.219, 18.076], [-4.284, 13.393, 18.102], [-6.329, 9.404, 19.163], [0.899, 4.582, 19.178], [0.099, 7.791, 19.188], [-0.705, 11.01, 19.182], [-5.52, 6.201, 19.172], [-4.924, 11.533, 19.669], [2.308, 6.7, 19.613], [1.498, 9.914, 19.608], [-3.323, 5.113, 19.618], [-4.133, 8.337, 19.632], [0.319, 2.706, 20.556], [-0.492, 5.909, 20.615], [-1.289, 9.136, 20.597], [-2.088, 12.358, 20.597], [-6.903, 7.528, 20.591], [2.907, 8.578, 21.258], [-1.932, 3.745, 21.232], [-2.735, 6.992, 21.222], [-3.519, 10.204, 21.258], [-4.293, 13.435, 21.254], [-5.887, 11.345, 22.138], [1.379, 6.438, 21.994], [0.58, 9.659, 22.033], [-4.248, 4.878, 22.036], [-5.092, 8.175, 22.078]]}}], "notes_on_the_results": {"notes": ["at hole barriers under 0.02 eV the Fermi level is inside r²SCAN's own valence band, whose holes may hold the barrier up", "the search could add or remove atoms at the chemical potentials given, as if from a reservoir, and the interface energy includes what that gained; had the two crystals been their only source, with pure elements left over, the same cells would give 2.27 J/m², or less if those elements reacted in turn"]}, "run_times": ["structure search with the learned potential PET-MAD, 3 runs (197 to 234 atoms): 691 to 1,289 s each on 16 vCPUs (AMD EPYC, Intel Xeon).", "r²SCAN relaxation in our DFT code, 2 runs (205 to 234 atoms): 319 to 422 s each on 60 vCPUs (AMD EPYC).", "r²SCAN single point in our DFT code (205 atoms): 1,109 s on 60 vCPUs (Intel Xeon).", "r²SCAN single point in our DFT code, 2 runs (197 to 234 atoms): 306 to 409 s each on 60 vCPUs (AMD EPYC, Intel Xeon).", "r²SCAN relaxation in our DFT code (197 atoms): 718 s on 16 vCPUs (Intel Xeon)."]}